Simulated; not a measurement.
{"formula": "Cd2AuPuO6", "space_group": "C2/m", "property": "band gap", "method": {"name": "HSE06, without phonons or spin–orbit coupling", "program": "dft", "known_error": "We have no test on such magnets, and in our tests on four magnetic dioxides of actinides HSE06 missed the measured gap by 0.3 eV on average."}, "notes": ["The least direct gap is taken within one spin.", "Spin–orbit coupling, which is left out, splits a partly filled f shell, and may change this gap markedly.", "Coordinates of k are in the reciprocal axes of the conventional cell.", "The remaining notes are on the crystal's structure and ground state.", "A partly filled 5f shell has several states in r²SCAN, and a calculation can end in one that is up to 0.1 eV per atom above the lowest, with another gap and another ranking of the magnetic orders.", "r²SCAN puts the filled 5f levels of plutonium too high and the empty ones too low, so the real gap may be much wider than r²SCAN's, as it was by 1.5 to 2 eV in our tests of three dioxides.", "r²SCAN can choose the wrong magnetic order, or give one to a crystal that really has none."], "caution": "The crystal's structure or ground state is in some doubt; see the notes after the results.", "structure": {"cell": {"a": 10.842, "b": 5.662, "c": 5.324, "beta": 114.98}, "sites": [["Cd", "4i", 0.2558, 0, 0.8276], ["Au", "2a", 0, 0, 0], ["Pu", "2d", 0, 0.5, 0.5], ["O", "4i", 0.3255, 0, 0.4982], ["O", "8j", 0.0947, 0.236, 0.8651]], "relaxed_in": "r²SCAN", "starting_structure": "a calculated one from the Alexandria database"}, "values": {"band_gap_eV": 2.86, "gap_type": "indirect", "valence_top_at": "zone-boundary point k = (1, 0, −0.5)", "conduction_bottom_at": "zone-boundary point k = (0, 0, 0.5)", "least_direct_gap_eV": 3.07, "least_direct_gap_at": "zone-boundary point k = (1, 0, −0.5)", "band_gap_with_spin_orbit_eV": null}, "ground_state": {"method": "r²SCAN", "program": "dft", "energy_above_hull_meV_per_atom": 23, "band_gap_eV": 1.1, "band_gap_with_spin_orbit_eV": 1.08, "magnetic_order": "ferromagnetic", "kind_of_order_is_decided_in_this_method": false}, "notes_on_the_results": {"notes": ["Both edges belong to the majority spin.", "HSE06 with spin–orbit coupling isn't set up here for magnets. The change that the coupling makes in r²SCAN would leave a gap of 2.84 eV, but what it does to this partly filled shell there needn't hold in HSE06.", "The remaining notes are on the crystal's structure and ground state.", "The ground state's moments on plutonium are the spins alone, without the orbital moments that spin–orbit coupling brings. The real moments on plutonium, and their order, may be quite different, or they may vanish.", "The magnetic order is undecided, since the lowest states are too close to rank with confidence.", "The gap depends on the order: in r²SCAN and on the same k-points, another state, with opposed spins and no net moment, has a gap that is 0.23 eV wider."]}, "run_times": {"this_property": ["HSE06 single point with band energies, 2 runs (10 atoms, 48 k-points, bands at 2 k-points, spin-polarised): 1.9 to 2.4 min each on 16 vCPUs (Intel Xeon).", "PBEsol+U single point, 2 runs (10 atoms, 24 k-points, spin-polarised): 11 to 15 s each on 4 vCPUs (Intel Xeon).", "PBEsol+U search for the lowest filling of the orbitals (10 atoms, 24 k-points, spin-polarised, light settings): 54 s on 4 vCPUs (Intel Xeon).", "Together these used 74 vCPU-minutes."]}}